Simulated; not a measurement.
{"formula": "C11H12N2O9", "space_group": "P-1", "property": "band gap", "method": {"name": "HSE06, without phonons or spin–orbit coupling, but for the values that name the coupling", "program": "dft", "known_error": ""}, "notes": ["Coordinates of k are in the reciprocal axes of the conventional cell."], "values": {"band_gap_eV": 3.35, "gap_type": "direct", "valence_top_at": "zone-boundary point k = (0.5, 0, 0.5)", "conduction_bottom_at": "zone-boundary point k = (0.5, 0, 0.5)", "least_direct_gap_eV": 3.35, "band_gap_with_spin_orbit_eV": 3.35}, "structure": {"cell": {"a": 6.302, "b": 9.598, "c": 10.391, "alpha": 79.38, "beta": 79.33, "gamma": 83.82}, "sites": [["C", "2i", 0.0538, 0.1722, 0.0729], ["C", "2i", 0.2235, 0.7447, 0.3601], ["C", "2i", 0.2395, 0.1638, 0.9589], ["C", "2i", 0.2341, 0.8757, 0.3956], ["C", "2i", 0.2335, 0.617, 0.4531], ["C", "2i", 0.2571, 0.2928, 0.177], ["C", "2i", 0.2478, 0.6289, 0.5858], ["C", "2i", 0.2497, 0.8814, 0.5256], ["C", "2i", 0.256, 0.7598, 0.621], ["C", "2i", 0.2632, 0.4976, 0.6836], ["C", "2i", 0.4467, 0.285, 0.0655], ["H", "2i", 0.0408, 0.92, 0.9097], ["H", "2i", 0.0518, 0.7309, 0.9498], ["H", "2i", 0.1546, 0.3912, 0.1559], ["H", "2i", 0.1846, 0.1711, 0.8644], ["H", "2i", 0.2274, 0.9717, 0.322], ["H", "2i", 0.2479, 0.4198, 0.5048], ["H", "2i", 0.27, 0.7677, 0.7212], ["H", "2i", 0.3121, 0.2902, 0.2709], ["H", "2i", 0.3008, 0.4195, 0.8618], ["H", "2i", 0.3423, 0.0652, 0.9776], ["H", "2i", 0.4467, 0.8114, 0.913], ["H", "2i", 0.541, 0.3774, 0.0472], ["O", "2i", 0.1328, 0.1733, 0.1929], ["O", "2i", 0.2042, 0.86, 0.1482], ["O", "2i", 0.1873, 0.632, 0.188], ["O", "2i", 0.2341, 0.4911, 0.4203], ["O", "2i", 0.2629, 0.1245, 0.4776], ["O", "2i", 0.2702, 0.3788, 0.652], ["O", "2i", 0.2723, 0.516, 0.8039], ["O", "2i", 0.2713, 0.0202, 0.6805], ["O", "2i", 0.3713, 0.2811, 0.944], ["N", "2i", 0.2042, 0.7449, 0.2228], ["N", "2i", 0.2618, 0.018, 0.564]], "relaxed_in": "r²SCAN+rVV10", "starting_structure": "a measured one from the Crystallography Open Database"}, "ground_state": {"method": "r²SCAN+rVV10", "program": "dft", "energy_above_hull_meV_per_atom": 414, "band_gap_eV": 2.14, "magnetic_order": "none"}, "notes_on_the_results": {"notes": ["The valence bands are as high at the zone-boundary point k = (0.5, 0.5, 0.5), to within 0.01 eV.", "The conduction bands are as low at the zone-boundary point k = (0.5, 0, 0), to within 0.01 eV.", "Spin–orbit coupling doesn't change the gap in r²SCAN on this structure, and so is taken not to change HSE06's.", "The remaining notes are on the crystal's structure and ground state.", "Its volume ends 9% smaller than in the measured structure from which it began. The calculation leaves out thermal and zero-point expansion."]}, "run_times": {"this_property": ["HSE06 single point with band energies (68 atoms, 18 k-points, bands at 6 k-points): 30 s on 32 vCPUs (AMD EPYC).", "r²SCAN single point, 2 runs (68 atoms): 10 s (18 k-points) and 18 s (72 k-points) on 16 vCPUs (AMD EPYC).", "r²SCAN single point with band energies, 2 runs (68 atoms, 18 k-points): 11 s (bands at 30 k-points) and 24 s (bands at 75 k-points) on 16 vCPUs (AMD EPYC).", "r²SCAN+SOC single point with band energies (68 atoms, 18 k-points, with a search for the band edges over many further k-points): 29 s on 16 vCPUs (AMD EPYC).", "Together these used 41 vCPU-minutes.", "Of these, the runs added for a study of the band edges with spin–orbit coupling (methods run: r²SCAN, r²SCAN+SOC) used 25 vCPU-minutes.", "A calculation may also rest on runs that weren't added for it."]}}